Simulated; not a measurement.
{"formula": "Cs3Al2H9", "space_group": "P6_3/mmc", "property": "Bader charges", "method": {"name": "r²SCAN, with Bader's analysis of the density", "program": "our DFT code", "known_error": "In our tests on over 100 crystals, our DFT code's and VASP's mean charges of an element differed by 0.01 e in the median, and by about 0.3 e at most, in perchlorates, where our DFT code's match a calculation with all the electrons."}, "notes": ["A Bader charge is not an oxidation state: in a salt it's usually smaller, and in an alloy it also counts how the atoms share the space.", "Our own script averages the atoms' charges, and gives any maximum of the density on a bond between two like atoms of a non-metal or metalloid to those atoms.", "The remaining notes are on the crystal's structure and ground state.", "The gap in r²SCAN is typically 20 to 30% too narrow, by our tests."], "structure": {"cell": {"a": 6.261, "c": 14.815}, "sites": [["Cs", "2b", 0, 0, 0.25], ["Cs", "4f", "1/3", "2/3", 0.0822], ["Al", "4f", "1/3", "2/3", 0.6626], ["H", "6h", 0.5444, 0.0888, 0.25], ["H", "12k", 0.1981, 0.3962, 0.6069]], "relaxed_in": "r²SCAN", "starting_structure": "a calculated one from the Alexandria database"}, "values": {"mean_charges_e": {"Cs": 0.82, "Al": 2.34, "H": -0.79}, "mean_basin_volumes_Å3": {"Cs": 37.8, "Al": 4.6, "H": 13.6}}, "ground_state": {"method": "r²SCAN", "program": "our DFT code", "energy_above_hull_meV_per_atom": 0, "magnetic_order": "none"}, "notes_on_the_results": {"notes": ["The basins leave out 3% of the cell, where the density is under 0.001 electrons per bohr³."]}, "run_times": {"this_property": ["Our DFT code, r²SCAN single point with Bader charges (28 atoms, 108 k-points): 23 s on 4 vCPUs (Intel Xeon)."]}}